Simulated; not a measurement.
{"formula": "CuScSnS3", "space_group": "P2_1/m", "property": "spin–orbit splittings at the band edges", "method": {"name": "r²SCAN with spin–orbit coupling", "program": "dft", "known_error": "In our tests on 11 semiconductors with no atom heavier than tellurium, r²SCAN's split-off energies were typically 5% under the measured ones (in Carrier and Wei, arXiv:cond-mat/0403409), while its gaps are usually too narrow, and its spin splittings have had only one test against measurement (Sakano et al., arXiv:1205.3005)."}, "notes": ["The bands, and so the gap, were made self-consistent with spin–orbit coupling, with no atom moved.", "The crystal has an inversion, which with time reversal keeps every level twofold, so no band's spins are split.", "Coordinates of k are in the reciprocal axes of the conventional cell.", "The remaining notes are on the crystal's structure and ground state.", "r²SCAN puts Cu's and Ag's filled d levels too high, so such a compound's gap is typically 0.6 to 1.1 eV too narrow, and can close."], "caution": "The crystal's structure or ground state is in some doubt; see the notes after the results.", "structure": {"cell": {"a": 7.917, "b": 3.778, "c": 8.392, "beta": 104.85}, "sites": [["Cu", "2e", 0.085, 0.25, 0.0871], ["Sc", "2e", 0.6774, 0.25, 0.6667], ["Sn", "2e", 0.2023, 0.25, 0.7315], ["S", "2e", 0.1109, 0.25, 0.3688], ["S", "2e", 0.5574, 0.25, 0.3434], ["S", "2e", 0.7715, 0.25, 0.9791]], "relaxed_in": "r²SCAN", "starting_structure": "a calculated one from the Open Quantum Materials Database"}, "values": {"r²SCAN_gap_without_the_coupling_eV": 1.04, "r²SCAN_gap_with_the_coupling_eV": 1.04, "valence_top_at": "near k = (0.37, 0.04, −0.46)", "conduction_bottom_at": "near k = (0, 0, 0.17)", "valence_spin_splitting_meV": 0, "valence_spin_splitting_coefficient_α_eV_Å": 0, "conduction_spin_splitting_meV": 0, "conduction_spin_splitting_coefficient_α_eV_Å": 0}, "ground_state": {"method": "r²SCAN", "program": "dft", "energy_above_hull_meV_per_atom": 62, "magnetic_order": "none"}, "notes_on_the_results": {"notes": ["Without the coupling, neither edge is a threefold level that lies clear of the other bands, so no split-off energy is given.", "The remaining notes are on the crystal's structure and ground state.", "The crystal's relaxation moved far from the starting structure."]}, "run_times": {"this_property": ["r²SCAN+SOC single point with band energies (12 atoms, 36 k-points, with a search for the band edges over many further k-points): 20 s on 16 vCPUs (Intel Xeon)."]}}